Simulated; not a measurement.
{"formula": "C7H11N3O3", "space_group": "P-1", "property": "spin–orbit splittings at the band edges", "method": {"name": "r²SCAN with spin–orbit coupling", "program": "dft", "known_error": "In our tests on 11 semiconductors with no atom heavier than tellurium, r²SCAN's split-off energies were typically 5% under the measured ones (in Carrier and Wei, arXiv:cond-mat/0403409), while its gaps are usually too narrow, and its spin splittings have had only one test against measurement (Sakano et al., arXiv:1205.3005)."}, "notes": ["The bands, and so the gap, were made self-consistent with spin–orbit coupling, with no atom moved.", "The crystal has an inversion, which with time reversal keeps every level twofold, so no band's spins are split.", "Coordinates of k are in the reciprocal axes of the conventional cell.", "The remaining notes are on the crystal's structure and ground state.", "In a crystal of molecules, the gap in r²SCAN+rVV10 was typically 35 to 45% narrower than by G₀W₀ in our tests."], "structure": {"cell": {"a": 6.329, "b": 6.484, "c": 11.215, "alpha": 83.12, "beta": 78.59, "gamma": 67.88}, "sites": [["C", "2i", 0.0268, 0.2519, 0.1311], ["C", "2i", 0.1786, 0.0133, 0.6307], ["C", "2i", 0.2288, 0.7109, 0.8199], ["C", "2i", 0.2523, 0.7992, 0.6898], ["C", "2i", 0.2615, 0.9811, 0.5037], ["C", "2i", 0.3223, 0.8278, 0.8966], ["C", "2i", 0.3699, 0.4603, 0.8271], ["H", "2i", 0.0426, 0.3058, 0.0348], ["H", "2i", 0.0855, 0.351, 0.1796], ["H", "2i", 0.137, 0.0771, 0.1396], ["H", "2i", 0.1508, 0.2785, 0.4445], ["H", "2i", 0.2275, 1.0068, 0.8957], ["H", "2i", 0.3099, 0.3662, 0.7758], ["H", "2i", 0.3029, 0.7616, 0.9907], ["H", "2i", 0.3492, 0.3998, 0.9221], ["H", "2i", 0.4479, 0.4952, 0.6046], ["H", "2i", 0.4458, 0.5758, 0.2048], ["H", "2i", 0.5053, 0.7962, 0.8631], ["O", "2i", 0.0178, 0.3855, 0.6039], ["O", "2i", 0.0408, 0.7621, 0.2139], ["O", "2i", 0.2358, 0.1309, 0.4115], ["N", "2i", 0.0452, 0.2198, 0.6777], ["N", "2i", 0.3656, 0.665, 0.5992], ["N", "2i", 0.3746, 0.7675, 0.485]], "relaxed_in": "r²SCAN+rVV10", "starting_structure": "a measured one from the Crystallography Open Database"}, "values": {"r²SCAN_gap_without_the_coupling_eV": 2.71, "r²SCAN_gap_with_the_coupling_eV": 2.71, "valence_top_at": "zone-boundary point k = (0, 0, 0.5)", "conduction_bottom_at": "Γ", "valence_spin_splitting_meV": 0, "valence_spin_splitting_coefficient_α_eV_Å": 0, "conduction_spin_splitting_meV": 0, "conduction_spin_splitting_coefficient_α_eV_Å": 0}, "ground_state": {"method": "r²SCAN+rVV10", "program": "dft", "energy_above_hull_meV_per_atom": 325, "magnetic_order": "none"}, "notes_on_the_results": {"notes": ["Without the coupling, neither edge is a threefold level that lies clear of the other bands, so no split-off energy is given.", "The remaining notes are on the crystal's structure and ground state.", "Its volume ends 5% smaller than in the measured structure from which it began. The calculation leaves out thermal and zero-point expansion."]}, "run_times": {"this_property": ["r²SCAN single point, 2 runs (48 atoms): 10 s (24 k-points) and 22 s (108 k-points) on 16 vCPUs (Intel Xeon).", "r²SCAN single point with band energies, 2 runs (48 atoms, 24 k-points): 4 s (bands at 16 k-points) and 12 s (bands at 108 k-points) on 16 vCPUs (AMD EPYC).", "r²SCAN+SOC single point with band energies (48 atoms, 24 k-points, with a search for the band edges over many further k-points): 21 s on 16 vCPUs (Intel Xeon).", "Together these used 18 vCPU-minutes."]}}